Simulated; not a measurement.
{"formula": "CsRbEu2Sb2", "space_group": "P4mm", "property": "effective masses", "method": {"name": "r²SCAN+rVV10 without spin–orbit coupling or phonons, as the bare bands' conductivity masses, averaged over each edge's carriers at 300 K", "program": "The DFT code and BoltzTraP2 26.3.1", "known_error": "We have no test on magnets or on bands as narrow as its holes', whose masses depend strongly on the functional, and whose real carriers often hop as small polarons."}, "notes": ["A carrier's mass is the harmonic mean over directions.", "The distance to the next band is the least at one k-point, among the states within 0.1 eV of the edge.", "A density-of-states mass is that of one band with both spins which would hold as many carriers.", "The moments are held in their order, which a real crystal may have lost at 300 K. Another order, even of nearly the same energy, can halve or double a heavy mass.", "Values are capped at 50 mₑ. A heavier mass is only rough, and the interpolation's noise can make it far too light.", "r²SCAN+rVV10 puts europium's filled 4f states too high, so the holes here may be theirs where a real crystal's aren't.", "Coordinates of k are in the reciprocal axes of the conventional cell.", "The remaining notes are on the crystal's structure and ground state.", "r²SCAN can make the volume of a compound of divalent Eu 5% too small.", "r²SCAN puts europium's filled 4f states too high, so the real gap may be much wider than r²SCAN's.", "With spin–orbit coupling a gap in r²SCAN+rVV10 is usually too narrow, so it needn't be nearer the real one than the gap without.", "r²SCAN+rVV10 can choose the wrong magnetic order, or give one to a crystal that really has none."], "caution": "Some of these results are doubtful; see the notes after them.", "structure": {"cell": {"a": 5.513, "c": 8.698}, "sites": [["Cs", "1a", 0, 0, 0], ["Rb", "1b", 0.5, 0.5, 0.2641], ["Eu", "2c", 0.5, 0, 0.6326], ["Sb", "1a", 0, 0, 0.434], ["Sb", "1b", 0.5, 0.5, 0.833]], "relaxed_in": "r²SCAN+rVV10", "starting_structure": "a calculated one from the Open Quantum Materials Database"}, "values": {"electron_mass_mₑ": 0.82, "electron_masses_by_direction_mₑ": {"in the ab plane": 1.1, "along c": 0.57}, "electron_density_of_states_mass_mₑ": 0.51, "effective_density_of_conduction_states_at_300_K_per_cm3": 9.1e+18, "conduction_bottom_at": "M", "distance_to_the_next_conduction_band_of_its_spin_eV": 0.23, "distance_to_the_conduction_bottom_of_the_other_spin_eV": 0.46, "hole_mass_mₑ": 45, "hole_masses_by_direction_mₑ": {"in the ab plane": 31, "along c": "over 50"}, "hole_density_of_states_mass_mₑ": 35, "effective_density_of_valence_states_at_300_K_per_cm3": 5.2e+21, "valence_top_at": "near k = (0.29, 0.29, 0.44)", "distance_to_the_next_valence_band_of_its_spin_eV": 0.0, "distance_to_the_valence_top_of_the_other_spin_eV": 1.09}, "ground_state": {"method": "r²SCAN+rVV10", "program": "dft", "energy_above_hull_meV_per_atom": 19, "magnetic_order": "ferromagnetic", "kind_of_order_is_decided_in_this_method": false}, "notes_on_the_results": {"notes": ["Spin–orbit coupling, which is left out, takes much of r²SCAN+rVV10's gap, so the real masses may be far from these, and even several times lighter.", "The valence band comes within 0.02 eV of its top at M too.", "Holes, whose edge lies at a point near k = (0.29, 0.29, 0.44): 30.9 mₑ in the ab plane and 460 along c, with a harmonic mean of 44.9. Their band comes within 0.02 eV of that edge at M, where the gap counts as direct. Their density-of-states mass, that of one band with both spins which would hold as many carriers as all their valleys do, is 35.0 mₑ. At the edge's own wavevector, the next band of its spin lies 0.03 eV lower. Among the states within 0.1 eV of the edge, that vertical distance falls to zero. The other spin's edge lies about 1.09 eV lower.", "The gap of these bands, 0.22 eV, is well under HSE06's, 1.48, so their edges may be other states than the real ones, or have other shapes.", "A check of the slopes at some points suggests that the interpolation makes the holes about 12% too heavy.", "The remaining notes are on the crystal's structure and ground state.", "The magnetic order is undecided, since the lowest states are too close to rank with confidence.", "The gap depends on the order: in r²SCAN+rVV10 and on the same k-points, another state, with opposed spins and no net moment, has a gap that is 0.09 eV wider."]}, "run_times": {"this_property": ["r²SCAN+rVV10 single point with band energies, 5 runs (6 atoms, 200 k-points, spin-polarised): from 17 s (bands at 30 k-points) to 48 s (bands at 320 k-points) on 16 vCPUs, summing to 2.8 min.", "r²SCAN+rVV10 single point with band energies, 2 runs (6 atoms, 200 k-points, spin-polarised): 32 s (bands at 1 k-point) and 45 s (bands at 3 k-points) on 4 vCPUs (Intel Xeon).", "BoltzTraP2, band interpolation and Boltzmann transport (6 atoms, 17 bands, 216 irreducible k-points): 13 s on 4 vCPUs (AMD EPYC).", "Together these used 51 vCPU-minutes."]}}